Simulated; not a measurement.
{"formula": "C14H12N2NiO4", "space_group": "P2_1/c", "property": "refractive index and optical absorption", "method": {"name": "r²SCAN+rVV10 by independent particles, moved to HSE06's gap, without excitons, local fields, phonons or spin–orbit coupling", "program": "dft"}, "notes": ["The onsets rest on HSE06's gap, which is too narrow in such crystals, and leave out excitons, which lower a real edge and so take back much of that error, or reverse it. In our two tests, that gap lay 0.3 and 0.4 eV above the measured edge of absorption.", "Coordinates of k are in the reciprocal axes of the conventional cell."], "caution": "Some of these results are doubtful; see the notes after them.", "structure": {"cell": {"a": 4.804, "b": 7.309, "c": 17.265, "beta": 88.77}, "sites": [["N", "4e", 0.144, 0.1782, 0.0641], ["H", "4e", 0.0136, 0.1607, 0.7517], ["H", "4e", 0.0972, 0.6619, 0.9832], ["H", "4e", 0.1019, 0.0559, 0.3274], ["H", "4e", 0.2883, 0.6187, 0.2785], ["H", "4e", 0.389, 0.2161, 0.6476], ["H", "4e", 0.4643, 0.0517, 0.4265], ["Ni", "2a", 0, 0, 0], ["C", "4e", 0.1732, 0.1626, 0.7949], ["C", "4e", 0.2242, 0.1779, 0.3371], ["C", "4e", 0.324, 0.0068, 0.8104], ["C", "4e", 0.3341, 0.1617, 0.1155], ["C", "4e", 0.4203, 0.668, 0.59], ["C", "4e", 0.425, 0.1743, 0.3931], ["C", "4e", 0.4737, 0.5054, 0.6319], ["O", "4e", 0.0403, 0.1462, 0.5585], ["O", "4e", 0.2366, 0.676, 0.5348]], "relaxed_in": "r²SCAN+rVV10", "starting_structure": "a measured one from the Crystallography Open Database"}, "values": {"refractive_index_at_long_wavelengths": 1.91, "electronic_permittivity": 3.64, "refractive_index_at_589_nm": 1.99, "refractive_index_at_589_nm_by_polarisation": {"at 43° from c": 1.57, "along b": 2.05, "at 42° from a": 2.27}, "birefringence_at_long_wavelengths": 0.613, "birefringence_at_589_nm": 0.703, "abbe_number": 14, "onset_of_direct_absorption_at_1_per_μm_eV": 3.46, "onset_above_band_gap_eV": 0.23, "onset_of_direct_absorption_at_10_per_μm_eV": 3.51, "direct_absorption_at_589_nm_per_μm": 0, "efficiency_of_an_ideal_solar_cell_0.5_μm_thick_by_direct_absorption_percent": 1.8}, "ground_state": {"method": "r²SCAN+rVV10", "program": "dft", "energy_above_hull_meV_per_atom": 288, "magnetic_order": "none"}, "notes_on_the_results": {"notes": ["The shift to HSE06's gap, of 1.42 eV, is probably set by d or f levels. It would then be false for the other transitions, and this spectrum far from the real one.", "Every transition is moved up by 1.42 eV, which makes the least direct gap 3.23 eV, as in HSE06. That is also its band gap.", "The transition across r²SCAN+rVV10's least direct gap, at the zone-boundary point k = (0.5, 0, 0), is forbidden or nearly so: its Kane energy 2|p|²/m is under 0.01 eV. The first transition at that point whose mean Kane energy is 1 eV or more lies 1.20 eV higher.", "Some polarisation reaches 1 per μm at 3.37 eV, and at 3.50 eV all of them do, a spread of 0.13 eV. The first polarisation lies at 22° from c and the last at 12° from c, 34° apart. In between, the strongest absorption falls back to 1.5 per μm, at 3.45 eV.", "Up to 10 eV, the mean ε₂, smoothed by 0.1 eV, has 7 peaks, of which the lowest in energy and the most prominent are 1.2 at 3.6 eV, 5.5 at 4.5 eV, 5.6 at 5.5 eV and 4.2 at 7.0 eV.", "If this gap lies between the filled and the empty d levels of Ni, HSE06 may overstate it, since in pyrite it sets such levels over 1 eV farther apart than GW does (Zhang and Jiang, 2021, Front. Chem. 9, 747972). The onsets would then be too high, and the index too low.", "The remaining notes are on the crystal's structure and ground state.", "Its volume ends 7% smaller than in the measured structure from which it began. The calculation leaves out thermal and zero-point expansion.", "In our tests on crystals of molecules, so narrow a gap in r²SCAN+rVV10 was typically 40 to 50% narrower than HSE06's."], "on_the_method": {"known_error": "In our test on pyrite, in which so large a shift was set by d levels, this method put the edge of absorption over 1 eV too high."}}, "run_times": {"this_property": ["HSE06 single point with band energies (66 atoms, 18 k-points, bands at 8 k-points): 69 s on 32 vCPUs (Intel Xeon).", "r²SCAN+rVV10 single point with independent-particle optics (66 atoms, 30 k-points, 282 bands, k·p interpolation between the k-points): 48 s on 16 vCPUs (AMD EPYC).", "r²SCAN+rVV10 single point with independent-particle optics (66 atoms, 30 k-points, 1 k-point for the optics, 94 empty bands): 23 s on 16 vCPUs (AMD EPYC).", "Together these used 56 vCPU-minutes."]}}